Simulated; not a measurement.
{"formula": "Pb0.255Sr0.745S", "space_group": "Fm-3m", "property": "random alloy", "of": {"alloy": "Pb1-xSrxS", "x": 0.745}, "method": {"name": "r²SCAN+rVV10 on a special quasirandom cell of 110 atoms, at 0 K and without the entropy of mixing; the gap is HSE06's without spin–orbit coupling, self-consistent on one k-point, plus what a dense mesh adds in the end members, and with degenerate band edges averaged", "program": "The DFT code, and icet 4.0 for the arrangement", "known_error": "In our tests on seven alloys with a gap and no moments, whose interaction parameters were between 0 and 0.25 eV, those lay 0.03 eV from measured or fitted values on average, usually above."}, "notes": ["The distances are means over each shared site's 6 nearest atoms."], "structure": {"cell": {"a": 6.002}, "sites": [[{"Pb": 0.255, "Sr": 0.745}, "4a", 0, 0, 0], ["S", "4b", 0.5, 0.5, 0.5]], "relaxed_in": "r²SCAN+rVV10", "starting_structure": "one between the relaxed PbS and SrS, both begun in the structure of PbS, which is a measured one from the Crystallography Open Database"}, "values": {"band_gap_eV": null, "end_members_gaps_in_this_structure_eV": {"PbS": 0.8, "SrS": 3.44}, "mixing_energy_meV_per_atom": 1.7, "interaction_parameter_eV_per_shared_site": 0.018, "formation_energy_eV_per_atom": -2.025, "density_g_per_cm3": 4.61, "volume_Å3_per_atom": 27.02, "volume_above_vegards_law_percent": 0.2, "mean_nearest_neighbour_distances_Å": {"Pb–S": 3.01, "Sr–S": 3.0}}, "ground_state": {"method": "r²SCAN+rVV10", "program": "dft", "energy_above_hull_meV_per_atom": 9}, "notes_on_the_results": {"notes": ["Its gap in HSE06 has no value. Taken as they stand, this cell's levels give 3.24 eV, but that is 0.5 eV above the line between the end members' gaps, and so small a cell probably lacks the clusters that would narrow it.", "Among measured and predicted phases the hull is of Sr3PbS4 (Pm-3m) and SrPbS2 (P4/mmm), and lies 7 meV per atom below the end members in this structure, from which the mixing energy is taken.", "The structure is the supercell's average, in PbS's symmetry, and the atoms lie up to 0.04 Å from its sites. A learned potential took the relaxation's first steps, and DFT finished it.", "The formation energy is relative to fcc Pb, fcc Sr (ferromagnetic in r²SCAN+rVV10, unlike the real metal; the moments lower that metal by about 8 meV per Sr atom) and orthorhombic S₈."]}, "run_times": {"this_property": ["r²SCAN+rVV10 single point, 7 runs (2 atoms): from 3 s (6×6×6 k-mesh) to 8 s (440 k-points) on 4 vCPUs, summing to 36 s.", "r²SCAN+rVV10 relaxation, 5 runs (2 atoms): from 5 s (7×7×7 k-mesh, 5 steps) to 6 s (6×6×6 k-mesh, 4 steps) on 4 vCPUs, summing to 26 s.", "r²SCAN+rVV10 relaxation (110 atoms, 2×2×2 k-mesh, 4 steps): 2.4 min on 16 vCPUs (AMD EPYC).", "r²SCAN+rVV10 single point with band energies, 6 runs (2 atoms): from 3 s (432 k-points, bands at 12 k-points) to 9 s (432 k-points, bands at 97 k-points) on 4 vCPUs, summing to 35 s.", "r²SCAN+rVV10 single point with band energies (110 atoms, 1 k-point, bands at 8 k-points): 61 s on 16 vCPUs (AMD EPYC).", "r²SCAN+rVV10+SOC single point with band energies, 4 runs (2 atoms): from 3 s (6×6×6 k-mesh, bands at 7 k-points) to 7 s (55 k-points, bands at 3 k-points) on 4 vCPUs, summing to 22 s.", "r²SCAN+rVV10+SOC single point with band energies (110 atoms, 1 k-point, bands at 2 k-points): 2.9 min on 16 vCPUs (AMD EPYC).", "The learned potential PET-MAD, first guess at the structure, which DFT may not use (2 atoms): 15 s on 4 vCPUs (AMD EPYC).", "The learned potential PET-MAD, relaxations of the shaken end members, with the choice of their supercell (110 atoms): 41 s on 4 vCPUs (AMD EPYC).", "HSE06 single point with band energies, 4 runs (2 atoms, bands at 3 k-points): from 6 s (6×6×6 k-mesh) to 9 s (7×7×7 k-mesh) on 16 vCPUs, summing to 30 s.", "icet and the learned potential PET-MAD, search for a special quasirandom structure, and its relaxation to start DFT from (110 atoms): 32 s on 4 vCPUs (AMD EPYC).", "HSE06 single point with unfolded bands (110 atoms, 1 k-point, bands at 3 k-points): 24 min on 32 vCPUs (AMD EPYC).", "Together these used 15 vCPU-hours.", "Of these, the runs added for a random alloy's supercell (methods run: r²SCAN+rVV10, a learned potential, HSE06, r²SCAN+rVV10+SOC) used 15 vCPU-hours.", "A calculation may also rest on runs that weren't added for it.", "Its runs, timed or not, include those on its pure end members."]}}